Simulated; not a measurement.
{"formula": "W3Mo", "space_group": "P2/m", "property": "phonon-limited electrical resistivity", "method": {"name": "Harmonic phonons and their coupling to the electrons by linear response in r²SCAN, without spin–orbit coupling, and then the Boltzmann equation, whose result our own script scales to the converged plasma energy", "program": "dft", "known_error": "In our tests it gave 0.35 to 1.6 times the measured resistivities of 37 compounds, and typically 0.85 times."}, "notes": ["W and Mo are ordered here on sites with like surroundings, over which a real sample may mix them at random. The resistivity is the ordered model's. Scattering by disorder is left out, and can far outweigh the phonons', so the disordered alloy's may be many times higher.", "The mesh of phonons stands for a supercell 11 Å wide. The electrons' smearing of 0.4 eV, with which the phonons were calculated, can hide a weak charge-density wave. For the sums over the Fermi surface, the phonons and their coupling were interpolated onto a much denser mesh.", "The resistivity that is given without an axis is the inverse of the conductivity's mean over directions, the mean free path is a mean too, and the plasma energy a root mean square.", "The mean free path isn't scaled to the converged plasma energy, and its convergence with the mesh for the Fermi surface wasn't checked. With an eighth of the points on the mesh for the Fermi surface, the resistivity comes out within 1%, and the wire's differs by under 1%. The full mesh's density of states is within 3% of the converged one. The phonons' own mesh wasn't refined. At q = (0, 0, 0.5), q = (0, 0.5, 0.5), q = (0.5, 0, −0.5) and q = (0.5, 0.5, −0.5) in the reciprocal axes of the cell that is given, where a distortion would double the primitive cell, the phonons are merely interpolated, so an instability there could be missed.", "Spin–orbit coupling is left out, which may matter with W.", "In our tests on 20 superconductors, λ in r²SCAN was typically 1.5 times the value inferred from experiment."], "structure": {"cell": {"a": 2.741, "b": 4.474, "c": 5.249, "beta": 100.05}, "sites": [["W", "1a", 0, 0, 0], ["W", "2n", 0.2518, 0.5, 0.7501], ["Mo", "1g", 0.5, 0, 0.5]], "relaxed_in": "r²SCAN", "starting_structure": "a calculated one from the Alexandria database"}, "values": {"resistivity_300K_microohm_cm": 5.4, "principal_resistivity_300K_microohm_cm": [5.2, 5.4, 5.5], "directions_of_principal_resistivity": ["at 35° to a", "at 45° to c", "along b"], "resistivity_rise_300K_percent_per_K": 0.37, "resistivity_77K_microohm_cm": 0.66, "resistivity_of_8nm_wire_along_best_of_three_axes_300K_microohm_cm": 11, "current_weighted_mean_free_path_300K_nm": 17, "drude_lifetime_300K_fs": 16, "electronic_thermal_conductivity_by_wiedemann_franz_300K_W_per_m_K": 140, "plasma_energy_eV": 7.6, "principal_plasma_energy_eV": [7.5, 7.6, 7.7], "directions_of_principal_plasma_energy": ["along b", "at 33° to c", "at 23° to a"], "root_mean_square_fermi_speed_1e6_m_per_s": 0.92, "states_of_both_spins_at_fermi_level_per_eV_per_atom": 0.41, "electron_phonon_coupling_lambda": 0.29, "transport_electron_phonon_coupling": 0.28, "phonon_energy_below_which_half_of_the_transport_coupling_lies_meV": 21, "phonon_energy_below_which_half_of_the_resistivity_at_77K_lies_meV": 20}, "ground_state": {"method": "r²SCAN", "program": "dft", "energy_above_hull_meV_per_atom": 5, "magnetic_order": "none"}, "notes_on_the_results": {"notes": ["In μΩ cm, the resistivity is 1207 times the transport coupling, λ_tr, over the square of the plasma energy in eV, times 0.94 for how fully 300 K excites the phonons, and times 0.95 for the rest: the current favours the states that scatter least, and the bands change within kT of the Fermi level. The rise with temperature and the value at 77 K are by Ziman's formula, which at 77 K lay 10 to 80% above the full Boltzmann equation in our tests.", "The wire is a square one along a, the best of three directions at right angles, whose walls scatter every electron diffusely. Wires in other directions may differ: in our two tests on cubic metals, they gave up to 7% more in NiAl, and about twice as much in ReO₃."]}, "run_times": {"this_property": ["r²SCAN single point (4 atoms, 160 k-points): 3 s on 4 vCPUs (AMD EPYC).", "r²SCAN relaxation (4 atoms, 588 k-points, 8 steps): 15 s on 4 vCPUs (AMD EPYC).", "r²SCAN relaxation (4 atoms, 3,420 k-points, 4 steps): 22 s on 16 vCPUs (AMD EPYC).", "r²SCAN DFPT electron–phonon coupling with its ground state, Boltzmann resistivity and Eliashberg equations (4 atoms, 648 k-points, 24-point q-mesh, 12,288-point fine k- and q-mesh): 27 min on 60 vCPUs (Intel Xeon).", "Together these used 27 vCPU-hours."]}}